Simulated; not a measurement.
{"formula": "Fe5Co", "space_group": "Cmmm", "property": "relaxed structure and formation energy", "method": {"name": "r²SCAN", "program": "dft", "known_error": "On magnetic metals in our tests, it missed measured formation enthalpies by 0.08 eV per atom and volumes by 2% on average. Its competing phases and elements may have used one too. Put on one zero, their energies agreed within 0.13 meV per atom in nine of ten, but about one magnetic run in fifty ended in another state."}, "notes": ["A learned potential took the relaxation's first steps, and DFT finished it. No distortion of lower symmetry was looked for, except any that an order of spins or orbitals brings, so the crystal may be unstable against one.", "The hull is built from a list of measured and predicted phases of these elements, in the same method. Most of those were relaxed by a learned potential and then loosely by DFT, which in a few left the potential's cell as it was.", "In our tests the cohesive energies of 22 transition metals missed by 0.4 eV per atom on average, and a compound carries its elements' errors in proportion.", "The states at the Fermi level are averaged over about 0.1 eV.", "A label such as Fe1 counts that element's sites, in the structure's order.", "The formation energy is relative to ferromagnetic bcc Fe and ferromagnetic fcc Co (lower in r²SCAN than its usual form).", "Our list of phases has no other structure of this formula, so none was compared.", "r²SCAN puts the magnetic metals Cr, Fe and Co too low in energy beside many of their compounds, so one that has been made can seem unstable, most of all where that element is among its competing phases. In our tests, the formation energies of CoSb, Co₂P, Zr₂Co, HfCo₂, FeGe, FeSi and Cr₃Si lay about 0.1 to 0.2 eV per atom above measured ones, but those of Pt's alloys with Cr or Fe (CrPt₃, FePt, FePt₃ and Fe₃Pt) lay about as far below.", "r²SCAN can give a metal moments that are too large, or that the real one lacks, and can choose the wrong order."], "values": {"formation_energy_eV_per_atom": -0.086, "energy_above_hull_meV_per_atom": 5, "cohesive_energy_eV_per_atom": 4.76, "band_gap_eV": 0.0, "states_at_fermi_level_per_eV_per_atom": 0.54, "unenhanced_sommerfeld_coefficient_mJ_per_K2_per_mol_of_atoms": 1.27, "density_g_per_cm3": 8.1, "volume_Å3_per_atom": 11.55, "magnetic_order": "ferromagnetic", "kind_of_order_is_decided_in_this_method": true, "net_moment_μB_per_formula_unit": 15.04, "dimensions_of_bonding": 3, "is_polar": false, "nearest_neighbours_Å": {"Fe–Co": 2.44, "Fe–Fe": 2.47}, "neighbours": {"Fe1": "4 Co at 2.47 Å and 10 Fe (4 at 2.48, 4 at 2.83 and 2 at 2.84 Å)", "Fe2": "2 Co at 2.44 Å and 12 Fe (6 at 2.47 to 2.48 and 6 at 2.83 to 2.89 Å)", "Fe3": "12 Fe (8 at 2.47 to 2.48 and 4 at 2.83 to 2.84 Å) and 2 Co at 2.86 Å", "Co": "12 Fe (4 at 2.44, 4 at 2.47 and 4 at 2.86 Å) and 2 Co at 2.84 Å"}, "lowest_mixture_of_other_formulas": [{"formula": "Fe4Co", "space_group": "I4/mmm", "share_of_atoms": 0.833, "formation_energy_eV_per_atom": -0.109, "structure_is_from": "Alexandria"}, {"formula": "Fe", "share_of_atoms": 0.167}], "energy_above_that_mixture_meV_per_atom": 5}, "structure": {"cell": {"a": 4.028, "b": 12.098, "c": 2.844}, "sites": [["Fe", "2a", 0, 0, 0], ["Fe", "4i", 0, 0.3358, 0], ["Fe", "4j", 0, 0.168, 0.5], ["Co", "2c", 0.5, 0, 0.5]], "relaxed_in": "r²SCAN", "before_relaxation": {"source": "a calculated one from the Alexandria database", "space_group": "Cmmm", "cell": {"a": 4.019, "b": 12.065, "c": 2.853}, "sites": [["Fe", "2a", 0, 0, 0], ["Fe", "4i", 0, 0.3341, 0], ["Fe", "4j", 0, 0.1668, 0.5], ["Co", "2c", 0.5, 0, 0.5]]}}, "notes_on_the_results": {"notes": ["The relaxed crystal is itself among the listed phases, one from Alexandria."]}, "run_times": {"relaxation_and_ground_state": ["The learned potential PET-OMat, first guess at the structure, which DFT may not use (6 atoms): 8 s on 4 vCPUs (AMD EPYC).", "r²SCAN single point, 18 runs: from 5 s (6 atoms, 640 k-points, light settings) to 48 s (12 atoms, 624 k-points, spin-polarised) on 4 vCPUs, summing to 6.2 min.", "r²SCAN single point, 8 runs (12 atoms, spin-polarised, light settings): from 6 s to 14 s (both of those: 320 k-points) on 16 vCPUs, summing to 71 s.", "r²SCAN single point, 3 runs (12 atoms, spin-polarised, light settings): from 3 s (320 k-points) to 3 s (378 k-points) on one H100 GPU, summing to 10 s.", "r²SCAN relaxation, 4 runs (spin-polarised): from 19 s (6 atoms, 560 k-points, 7 steps) to 57 s (12 atoms, 280 k-points, 10 steps) on 4 vCPUs, summing to 2.6 min.", "r²SCAN relaxation, 2 runs (spin-polarised): 4 s (6 atoms, 1,152 k-points, 5 steps) and 4 s (12 atoms, 288 k-points, 6 steps) on one H100 GPU.", "r²SCAN single point, with its SCF unconverged, 2 runs (6 atoms, 640 k-points, spin-polarised, light settings): 75 s to 3.7 min each on 4 vCPUs.", "r²SCAN single point, 2 runs (spin-polarised, light settings): 13 s (12 atoms, 320 k-points) and 39 s (6 atoms, 640 k-points) on one H100 GPU.", "r²SCAN single point, 2 runs (spin-polarised, light settings): 22 s (6 atoms, 640 k-points) and 3.2 min (12 atoms, 320 k-points) on 16 vCPUs.", "r²SCAN single point with band energies (6 atoms, 1,152 k-points, bands at 472 k-points, spin-polarised): 42 s on 4 vCPUs (AMD EPYC 9R45).", "Together these used 2.3 vCPU-hours and 70 s of an H100."]}}